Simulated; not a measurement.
{"formula": "AuSn", "space_group": "I4/mmm", "property": "plasma frequency and Fermi velocity", "method": {"name": "r²SCAN", "program": "The DFT code and BoltzTraP2 26.3.1", "known_error": "In our tests on 28 metals, its plasma frequencies missed the measured ones by 13% in the median and were mostly too high, most of all in the magnets Fe and FeSn, at 1.7 and 2.6 times the measured."}, "notes": ["BoltzTraP2 interpolated the bands from 3162 irreducible k-points. The sums over the Fermi surface are at 300 K, without spin–orbit coupling. The plasma frequency is Drude's, unscreened. All electrons are taken to have one mean free path λ, which isn't calculated. Correlations that make electrons heavier are left out."], "values": {"plasma_frequency_eV": 7.96, "rms_fermi_velocity_1e5_m_per_s": 11.4, "resistivity_times_mean_free_path_1e-16_ohm_m2": 9.3, "lowest_plasma_frequency_eV": 7.79, "highest_plasma_frequency_eV": 8.28, "resistivity_times_mean_free_path_along_best_axis_1e-16_ohm_m2": 8.83, "resistivity_times_mean_free_path_along_worst_axis_1e-16_ohm_m2": 9.56}, "structure": {"cell": {"a": 8.174, "c": 5.624}, "sites": [["Au", "8i", 0.2415, 0, 0], ["Sn", "8j", 0.2239, 0.5, 0]], "relaxed_in": "r²SCAN", "starting_structure": "a calculated one from the Alexandria database"}, "ground_state": {"method": "r²SCAN", "program": "dft", "energy_above_hull_meV_per_atom": 93, "magnetic_order": "none"}, "notes_on_the_results": {"notes": ["The plasma frequency is 7.79 eV in the ab plane and 8.28 along c, with a root mean square of 7.96. On their own k-mesh, these sums have 0.44 states per eV and atom at the Fermi level.", "The resistivity times λ is 9.56 × 10⁻¹⁶ Ω m² in the ab plane and 8.83 along c, with a harmonic mean of 9.30.", "The remaining notes are on the crystal's structure and ground state.", "The crystal's relaxation began in space group I4/m with 8 atoms in the primitive cell, and ended within 0.03 Å of the higher symmetry of space group I4/mmm.", "The crystal lies 93 meV per atom above another structure of this formula, a measured one (COD 1510301) in space group P6_3/mmc."]}, "run_times": {"this_property": ["r²SCAN single point with band energies (8 atoms, 256 k-points, bands at 60 k-points): 19 s on 4 vCPUs (AMD EPYC).", "r²SCAN single point with band energies, 10 runs (8 atoms, 256 k-points): from 10 s (bands at 168 k-points) to 31 s (bands at 1,054 k-points) on 16 vCPUs (AMD EPYC), summing to 3.1 min.", "BoltzTraP2, band interpolation and Boltzmann transport, 5 runs (8 atoms): from 20 s (10 bands, 414 irreducible k-points) to 84 s (10 bands, 3,162 irreducible k-points) on 4 vCPUs (AMD EPYC), summing to 2.9 min.", "Together these used 63 vCPU-minutes."]}}